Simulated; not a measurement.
{"formula": "La2MgAu3Sn4", "space_group": "P-4m2", "property": "Mössbauer parameters", "of": {"nucleus": "119Sn"}, "method": {"name": "r²SCAN", "program": "dft", "known_error": "In our tests its isomer shifts missed 27 measured ones by 0.12 mm/s on average, and its splittings were typically a quarter off, and too large for tin(II)."}, "notes": ["The parameters are for atoms at rest. Velocities are for the γ ray of 23.87 keV. The splitting has the sign of eQVzz, for the excited level's tabulated quadrupole moment Q of −132 mb (Stone, IAEA, INDC(NDS)-0833, 2021). A site's number counts its element's sites in the structure's order.", "The isomer shift is against CaSnO₃ or SnO₂, from the density at the nucleus by a straight line that is fitted to the measured shifts of 27 sites. How well it ranks similar crystals hasn't been tested.", "Spin–orbit coupling is left out, which can move the gradients at and beside Au and Sn. In our tests it moved some heavy elements' by next to nothing, and Bi's in Bi₂Se₃ by over half.", "The remaining notes are on the crystal's structure and ground state.", "r²SCAN puts grey tin, the reference for Sn, about 0.1 eV per atom too far below white tin, the metal (against the real difference in Mehl et al., arXiv:2010.07168). So a metal's formation energy can be about 0.1 eV too high for each Sn atom, as our fit to measured intermetallics also finds, with a wide scatter. That changes its energy above the hull only where elemental Sn is a competing phase."], "structure": {"cell": {"a": 4.553, "c": 11.907}, "sites": [["La", "2g", 0, 0.5, 0.2495], ["Mg", "1a", 0, 0, 0], ["Au", "1b", 0.5, 0.5, 0], ["Au", "2g", 0, 0.5, 0.6381], ["Sn", "1c", 0.5, 0.5, 0.5], ["Sn", "1d", 0, 0, 0.5], ["Sn", "2g", 0, 0.5, 0.8606]], "relaxed_in": "r²SCAN", "starting_structure": "a calculated one from the Alexandria database"}, "values": {"sites": {"Sn1": {"isomer_shift_mm_per_s": 2.09, "quadrupole_splitting_mm_per_s": 1.18, "Vzz_1e21_V_per_m2": -14.2, "asymmetry": 0, "Vzz_axis": "along c"}, "Sn2": {"isomer_shift_mm_per_s": 2.09, "quadrupole_splitting_mm_per_s": 1.2, "Vzz_1e21_V_per_m2": -14.4, "asymmetry": 0, "Vzz_axis": "along c"}, "Sn3": {"isomer_shift_mm_per_s": 1.71, "quadrupole_splitting_mm_per_s": 0.71, "Vzz_1e21_V_per_m2": -8.52, "asymmetry": 0.17, "Vzz_axis": "at right angles to c"}}, "mean_isomer_shift_mm_per_s": 1.9}, "ground_state": {"method": "r²SCAN", "program": "dft", "energy_above_hull_meV_per_atom": 55, "magnetic_order": "none"}, "notes_on_the_results": {"notes": ["By Löwdin's projections, Sn1's valence shell holds 1.53 s and 2.88 p electrons, of which the p orbital along the axis of Vzz holds 1.14 electrons, and the two across it 0.87 each on average; Sn2's valence shell holds 1.53 s and 2.87 p electrons, of which the p orbital along the axis of Vzz holds 1.13 electrons, and the two across it 0.87 each on average; Sn3's valence shell holds 1.50 s and 3.52 p electrons, of which the p orbital along the axis of Vzz holds 1.25 electrons, and the two across it 1.14 each on average. These counts move charge from anions to cations, so they compare only between sites with like neighbours, and to about 0.03 electron. In our tests such counts followed large changes of a gradient, but not always those of about 10%. In a few test crystals an s electron was worth about +3.6 mm/s of shift, and a p electron −0.4."]}, "run_times": {"this_property": ["r²SCAN single point with electric field gradients, 2 runs (10 atoms): 18 s (768 k-points) and 25 s (1,620 k-points) on 16 vCPUs (AMD EPYC).", "r²SCAN single point (10 atoms, 384 k-points): 47 s on 4 vCPUs (AMD EPYC).", "Together these used 15 vCPU-minutes."]}}